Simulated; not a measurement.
{"formula": "LaY2InC", "space_group": "P4/mmm", "property": "electric field gradients and quadrupole couplings", "method": {"name": "r²SCAN", "program": "dft", "known_error": "In our tests on 74 crystals, 83 quadrupole couplings of various elements lay typically 10% from the measured ones, and within 25% four times in five, though small ones can be far off."}, "notes": ["The gradients are for atoms at rest. Vzz is the tensor's principal value of largest size. A coupling is the size of eQVzz/h, for the isotope's tabulated quadrupole moment Q (Stone, IAEA, INDC(NDS)-0833, 2021).", "Spin–orbit coupling is left out, which can move the gradients at and beside In. In our tests it moved some heavy elements' by next to nothing, and Bi's in Bi₂Se₃ by over half."], "caution": "Some of these results are doubtful; see the notes after them.", "values": {"sites": {"La": {"Vzz_1e21_V_per_m2": -28.4, "asymmetry": 0.0, "isotope": "139La", "quadrupole_coupling_size_MHz": 141, "highest_NQR_line_MHz": 30.3}, "Y": {"Vzz_1e21_V_per_m2": -22.3, "asymmetry": 0.05}, "In": {"Vzz_1e21_V_per_m2": 3.85, "asymmetry": 0.0, "Vzz_axis": "along c", "isotope": "115In", "quadrupole_coupling_size_MHz": 71.9, "highest_NQR_line_MHz": 12.0}, "C": {"Vzz_1e21_V_per_m2": -0.3, "asymmetry": 0.0}}}, "structure": {"cell": {"a": 4.97, "c": 5.2}, "sites": [["La", "1a", 0, 0, 0], ["Y", "2e", 0, 0.5, 0.5], ["In", "1c", 0.5, 0.5, 0], ["C", "1b", 0, 0, 0.5]], "relaxed_in": "r²SCAN", "starting_structure": "a calculated one from the Alexandria database"}, "ground_state": {"method": "r²SCAN", "program": "dft", "energy_above_hull_meV_per_atom": 46, "magnetic_order": "none"}, "notes_on_the_results": {"notes": ["By Löwdin's projections, In's p orbital along the axis of Vzz holds 0.93 electrons, and the two across it 0.90 each on average. These counts move charge from anions to cations, so they compare only between sites with like neighbours, and to about 0.03 electron. In our tests an imbalance of under 0.2 electron followed the gradient poorly.", "At La, Y and C, a coarser mesh of k-points may change the gradient by up to a quarter, or by 0.04 × 10²¹ V/m² where it is small."]}, "run_times": {"this_property": ["r²SCAN single point with electric field gradients, 2 runs (5 atoms): 15 s (1,452 k-points) and 24 s (3,136 k-points) on 4 vCPUs (AMD EPYC).", "r²SCAN single point (5 atoms, 686 k-points): 14 s on 4 vCPUs (AMD EPYC).", "Together these used 3.5 vCPU-minutes."]}}